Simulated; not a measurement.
{"formula": "C36H16N4O2", "space_group": "P-1", "property": "spin–orbit splittings at the band edges", "method": {"name": "r²SCAN with spin–orbit coupling", "program": "dft", "known_error": "In our tests on 11 semiconductors with no atom heavier than tellurium, r²SCAN's split-off energies were typically 5% under the measured ones (in Carrier and Wei, arXiv:cond-mat/0403409), while its gaps are usually too narrow, and its spin splittings have had only one test against measurement (Sakano et al., arXiv:1205.3005)."}, "notes": ["The bands, and so the gap, were made self-consistent with spin–orbit coupling, with no atom moved.", "The crystal has an inversion, which with time reversal keeps every level twofold, so no band's spins are split.", "Coordinates of k are in the reciprocal axes of the conventional cell."], "caution": "The crystal's structure or ground state is in some doubt; see the notes after the results.", "structure": {"cell": {"a": 4.674, "b": 8.265, "c": 14.442, "alpha": 89.59, "beta": 88.86, "gamma": 74.79}, "sites": [["C", "2i", 0.0199, 0.029, 0.215], ["C", "2i", 0.0391, 0.766, 0.134], ["C", "2i", 0.1047, 0.1771, 0.2196], ["C", "2i", 0.1237, 0.9178, 0.1402], ["C", "2i", 0.1358, 0.6601, 0.0595], ["C", "2i", 0.1498, 0.2734, 0.7949], ["C", "2i", 0.1812, 0.0069, 0.7126], ["C", "2i", 0.2474, 0.7164, 0.4519], ["C", "2i", 0.2632, 0.5598, 0.4124], ["C", "2i", 0.2915, 0.2165, 0.1521], ["C", "2i", 0.3128, 0.7012, 0.9899], ["C", "2i", 0.3129, 0.9582, 0.0703], ["C", "2i", 0.408, 0.8475, 0.994], ["C", "2i", 0.3996, 0.1104, 0.0774], ["C", "2i", 0.4011, 0.8246, 0.4135], ["C", "2i", 0.4199, 0.3861, 0.708], ["C", "2i", 0.4295, 0.506, 0.3327], ["C", "2i", 0.4329, 0.2301, 0.6664], ["H", "2i", 0.0225, 0.2626, 0.2765], ["H", "2i", 0.0672, 0.545, 0.0568], ["H", "2i", 0.1182, 0.7542, 0.5149], ["H", "2i", 0.1475, 0.4768, 0.4455], ["H", "2i", 0.3502, 0.3341, 0.1585], ["H", "2i", 0.3721, 0.6172, 0.9314], ["H", "2i", 0.3899, 0.9449, 0.4442], ["H", "2i", 0.4489, 0.3825, 0.3045], ["O", "2i", 0.2824, 0.9146, 0.6479], ["N", "2i", 0.2542, 0.1592, 0.7234], ["N", "2i", 0.2457, 0.4086, 0.7876]], "relaxed_in": "r²SCAN+rVV10", "starting_structure": "a measured one from the Crystallography Open Database"}, "values": {"r²SCAN_gap_without_the_coupling_eV": 0.82, "r²SCAN_gap_with_the_coupling_eV": 0.82, "valence_top_at": "zone-boundary point k = (0.5, 0.5, 0.5)", "conduction_bottom_at": "zone-boundary point k = (0.5, 0, 0.5)", "valence_spin_splitting_meV": 0, "valence_spin_splitting_coefficient_α_eV_Å": 0, "conduction_spin_splitting_meV": 0, "conduction_spin_splitting_coefficient_α_eV_Å": 0}, "ground_state": {"method": "r²SCAN+rVV10", "program": "dft", "energy_above_hull_meV_per_atom": 182, "magnetic_order": "none"}, "notes_on_the_results": {"notes": ["Without the coupling, neither edge is a threefold level that lies clear of the other bands, so no split-off energy is given.", "The remaining notes are on the crystal's structure and ground state.", "In our tests on crystals of molecules, so narrow a gap in r²SCAN+rVV10 was typically 25 to 40% narrower than HSE06's, which may itself be too narrow."]}, "run_times": {"this_property": ["r²SCAN single point, 2 runs (58 atoms): 5 s (20 k-points) and 31 s (80 k-points) on 16 vCPUs.", "r²SCAN single point with band energies, 2 runs (58 atoms, 48 k-points): 15 s (bands at 38 k-points) and 28 s (bands at 147 k-points) on 16 vCPUs (AMD EPYC).", "r²SCAN+SOC single point with band energies (58 atoms, 30 k-points, with a search for the band edges over many further k-points): 25 s on 16 vCPUs (Intel Xeon).", "Together these used 28 vCPU-minutes."]}}